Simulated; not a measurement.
{"material": "amorphous Al₇₀Hf₃₀ oxynitride with 39% N", "family": "amorphous high-κ oxides", "design": {"base": "Al", "second": "Hf", "second_percent": 30, "third": null, "third_percent": 0, "fourth": null, "fourth_percent": 0, "nitrogen": 39}, "nominal_atomic_percent": {"Al": 29.4, "Hf": 12.6, "N": 22.62, "O": 35.38}, "method": "One cell of this glass, which learned potentials quenched from the melt and DFT then relaxed. One cell's values scatter about the glass's. Springs kept the hot anions from pairing. So fast a quench leaves more disorder than a real glass has, and the composition may really crystallise or unmix. VASP then calculated the cells in r²SCAN+rVV10 at one k-point, without spin. A cell counts as relaxed if no force is over 0.15 eV/Å. A learned potential proposes how the ions follow a strain or a field, and directions in which it slides are pinned. That can leave one cell's modulus a fifth too high. The moduli are Voigt's averages, an upper bound. Neighbours are counted within 1.32 times the cation's usual distance to its three nearest anions, and their means are over the cations. The mean bond length averages each kind of bond's median. The formation energy is from the elements' crystals and molecules, whose runs had their own cutoff and k-meshes, with no correction. The electrons' responses are plain r²SCAN's. The spectrum is of independent electrons on a finer mesh, with the empty bands raised by HSE06's shift. Tauc's line is fitted where α is 30,000 to 200,000 per cm, and no gap is given where it ends well below the cells' lowest transitions. The index is at 633 nm, from ε∞ in a finite field, with that spectrum's dispersion.", "check_against_measurements": {"summary": "Against measurements on dense films and bulk glasses of oxides and oxynitrides, this method's mean error, and its root-mean-square error in a change, were: density 1% low and 5% (45 cases); Young's modulus 18% low and 21% (29 cases); index 1% high and 3% (34 cases); dielectric constant κ 3% low and 37% (76 cases); Tauc gap 13% low and 23% (31 cases, and 1 with no value). Over amorphous materials of all sorts, they were 1% high and 2% for 50 bond lengths, and 1% high and 13% for 53 coordination numbers. No formation energy or thermal conductivity was compared.", "properties": {"density": {"bar": "met", "least_change_taken_as_resolved": "12%"}, "Young's modulus": {"bar": "missed, with an error in a change of 21% (23% among films), against a bar of 11% and 64% for predicting no change", "least_change_taken_as_resolved": "26%"}, "refractive index": {"bar": "missed, with an error in a change of 4.1% among films, against a bar of 3.5% and 19% for predicting no change", "least_change_taken_as_resolved": "7%"}, "dielectric constant κ": {"bar": "missed, with an error in a change of 37% (45% among films), against a bar of 15% and 90% for predicting no change", "least_change_taken_as_resolved": "57%"}, "Tauc gap": {"bar": "missed, with an error in a change of 23%, against a bar of 9% and 39% for predicting no change", "least_change_taken_as_resolved": "26%"}, "mean bond length": {"bar": "missed, with an error in a change of 2.7% among films, against a bar of 2% and 22% for predicting no change", "least_change_taken_as_resolved": "4%"}, "mean coordination number": {"bar": "missed, with an error in a change of 13% (15% among films), against a bar of 10% and 69% for predicting no change", "least_change_taken_as_resolved": "17%"}}}, "atoms_in_the_cell": {"Al": 29, "Hf": 13, "N": 23, "O": 35}, "density_g_per_cm3": 5.651, "youngs_modulus_gpa": 181.273, "mean_coordination": 4.738, "mean_bond_length_angstrom": 1.957, "formation_energy_ev_per_atom": -2.546, "bulk_modulus_gpa": 132.052, "shear_modulus_gpa": 71.299, "failures": [], "structure_from_the_learned_potential": {"cubic_cell_side_angstrom": 10.544, "positions_angstrom": {"Al": [[6.559, 3.68, 5.446], [9.124, 2.074, 6.51], [0.842, 4.267, 6.568], [8.503, 8.067, 0.78], [5.607, 6.005, 7.601], [6.975, 8.587, 8.747], [9.511, 2.762, 10.032], [3.068, 7.642, 3.493], [8.829, 0.032, 9.178], [5.817, 0.488, 9.574], [3.895, 7.957, 6.195], [10.511, 7.479, 3.008], [1.228, 2.773, 4.594], [3.309, 0.779, 7.601], [7.876, 5.76, 9.282], [5.305, 3.737, 9.751], [10.151, 5.342, 1.005], [1.978, 3.183, 9.412], [0.672, 7.233, 5.79], [1.589, 2.635, 1.642], [0.735, 5.764, 8.846], [4.013, 8.284, 9.337], [8.961, 9.213, 5.24], [4.073, 3.44, 5.733], [0.421, 10.159, 6.947], [8.415, 6.056, 4.075], [9.873, 7.874, 8.34], [7.196, 3.013, 8.116], [5.661, 7.571, 0.778]], "Hf": [[3.38, 0.131, 4.664], [0.695, 10.457, 2.816], [7.373, 4.855, 1.389], [6.148, 0.392, 6.552], [1.386, 0.331, 10.275], [5.12, 2.479, 2.289], [5.127, 5.45, 3.938], [6.106, 8.774, 4.084], [7.775, 0.762, 1.671], [4.085, 10.099, 1.712], [1.353, 7.896, 0.539], [3.345, 5.147, 0.893], [9.162, 3.212, 3.572]], "N": [[1.351, 5.45, 0.167], [5.447, 4.216, 0.985], [2.643, 9.465, 3.243], [9.167, 4.942, 2.6], [4.767, 0.699, 3.368], [5.142, 3.391, 4.171], [9.951, 7.172, 1.291], [7.221, 10.361, 8.244], [2.876, 9.364, 10.379], [7.216, 2.273, 6.378], [8.609, 1.201, 10.514], [5.634, 0.843, 0.854], [10.139, 8.507, 6.631], [5.108, 8.42, 2.284], [10.258, 3.187, 5.554], [8.829, 4.414, 10.496], [4.26, 7.308, 7.819], [5.228, 4.877, 6.15], [6.501, 4.662, 8.656], [0.33, 9.654, 0.97], [7.236, 6.724, 0.335], [4.815, 9.53, 5.669], [0.728, 2.495, 0.052]], "O": [[0.935, 5.959, 6.938], [10.217, 6.519, 4.478], [0.917, 7.599, 9.085], [5.694, 8.83, 9.961], [2.34, 7.612, 5.261], [7.811, 9.31, 1.807], [7.879, 7.749, 4.614], [9.691, 0.456, 6.066], [3.551, 4.002, 9.612], [2.173, 0.952, 1.593], [9.517, 1.22, 2.879], [2.323, 3.734, 5.614], [4.172, 1.743, 6.348], [4.115, 6.881, 0.097], [7.965, 4.529, 4.893], [7.1, 7.063, 7.948], [1.634, 1.155, 4.315], [3.18, 3.313, 1.867], [4.663, 10.493, 8.279], [3.593, 5.937, 2.827], [0.002, 10.521, 8.65], [7.379, 10.14, 5.1], [8.965, 2.592, 8.257], [2.147, 10.373, 6.684], [4.749, 7.284, 4.73], [1.626, 7.262, 2.502], [5.903, 2.204, 9.028], [6.794, 6.008, 3.081], [7.33, 2.715, 2.521], [10.177, 9.057, 3.857], [0.709, 3.29, 3.006], [9.489, 6.171, 8.631], [2.465, 1.598, 8.829], [0.959, 4.013, 8.289], [8.705, 8.709, 9.529]]}}, "structure_relaxed_by_dft": {"cubic_cell_side_angstrom": 10.54, "positions_angstrom": {"Al": [[6.538, 3.646, 5.499], [9.115, 2.054, 6.528], [0.859, 4.275, 6.52], [8.499, 8.088, 0.805], [5.607, 5.982, 7.593], [6.936, 8.546, 8.792], [9.46, 2.77, 10.033], [3.139, 7.719, 3.28], [8.796, 0.019, 9.172], [5.795, 0.471, 9.585], [4.081, 7.94, 6.179], [0.079, 7.453, 2.979], [1.157, 2.692, 4.6], [3.308, 0.795, 7.614], [7.881, 5.756, 9.261], [5.265, 3.774, 9.751], [10.14, 5.346, 0.986], [1.953, 3.231, 9.409], [0.86, 7.237, 5.738], [1.571, 2.658, 1.62], [0.75, 5.759, 8.795], [4.01, 8.332, 9.351], [9.057, 9.211, 5.222], [4.058, 3.37, 5.684], [0.435, 10.156, 6.948], [8.524, 6.037, 4.072], [9.853, 7.849, 8.275], [7.155, 2.977, 8.132], [5.623, 7.629, 0.88]], "Hf": [[3.259, 0.05, 4.664], [0.617, 10.495, 2.77], [7.341, 4.926, 1.387], [6.126, 0.345, 6.526], [1.331, 0.375, 10.231], [5.085, 2.55, 2.279], [5.226, 5.484, 4.044], [6.274, 8.63, 4.088], [7.709, 0.76, 1.673], [3.967, 10.197, 1.706], [1.327, 7.93, 0.456], [3.294, 5.222, 0.954], [9.092, 3.19, 3.574]], "N": [[1.327, 5.455, 0.11], [5.403, 4.3, 0.982], [2.504, 9.473, 3.16], [9.179, 4.92, 2.601], [4.418, 0.907, 3.309], [5.206, 3.416, 4.167], [9.946, 7.173, 1.301], [7.187, 10.323, 8.251], [2.832, 9.422, 10.346], [7.214, 2.225, 6.387], [8.564, 1.188, 10.519], [5.613, 0.835, 0.893], [10.242, 8.483, 6.582], [4.918, 8.4, 2.442], [10.212, 3.197, 5.561], [8.797, 4.442, 10.497], [4.331, 7.351, 7.859], [5.173, 4.764, 6.23], [6.504, 4.647, 8.666], [0.254, 9.676, 0.912], [7.2, 6.777, 0.323], [4.857, 9.52, 5.53], [0.688, 2.519, 0.038]], "O": [[1.061, 5.967, 6.906], [10.396, 6.473, 4.442], [0.902, 7.606, 9.036], [5.67, 8.88, 10.035], [2.584, 7.578, 5.156], [7.683, 9.26, 1.875], [8.086, 7.712, 4.625], [9.682, 0.436, 6.068], [3.515, 4.05, 9.657], [2.13, 0.974, 1.547], [9.385, 1.173, 2.919], [2.302, 3.647, 5.569], [4.174, 1.681, 6.314], [4.057, 6.964, 0.168], [7.897, 4.547, 4.874], [7.115, 7.041, 7.961], [1.485, 1.046, 4.404], [3.123, 3.387, 1.892], [4.655, 10.47, 8.261], [3.697, 5.947, 2.936], [10.505, 0.011, 8.625], [7.422, 10.077, 5.095], [8.93, 2.574, 8.272], [2.163, 10.344, 6.727], [5.343, 7.147, 5.142], [1.718, 7.17, 2.354], [5.848, 2.203, 9.059], [6.845, 6.134, 3.067], [7.293, 2.726, 2.472], [10.24, 9.027, 3.812], [0.635, 3.147, 3.0], [9.495, 6.145, 8.574], [2.465, 1.644, 8.826], [0.945, 4.006, 8.241], [8.704, 8.693, 9.519]]}}, "run_times": ["melt and quench on the learned potential PET-MAD-S 1.6 (with VASP's single points, to correct its pressure), 6 runs (100 atoms): 3,131 to 8,741 s each on 4 vCPUs (AMD EPYC, Intel Xeon).", "r²SCAN+rVV10 relaxation in VASP, 6 runs (100 atoms): 246 to 717 s each on 16 vCPUs (AMD EPYC, Intel Xeon).", "r²SCAN response to a field in VASP, 4 runs (100 atoms): 1,049 to 1,281 s each on 16 vCPUs (AMD EPYC, Intel Xeon).", "r²SCAN+rVV10 force constants in VASP, 4 runs (100 atoms): 392 to 657 s each on 16 vCPUs (AMD EPYC).", "r²SCAN+rVV10 elastic constants in VASP, 6 runs (100 atoms): 687 to 1,460 s each on 16 vCPUs (AMD EPYC, Intel Xeon).", "HSE06 levels in VASP, 4 runs (100 atoms): 68 to 199 s each on 16 vCPUs (AMD EPYC).", "r²SCAN optical spectrum in VASP, 4 runs (100 atoms): 458 to 608 s each on 16 vCPUs (AMD EPYC)."]}